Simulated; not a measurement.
{"formula": "Ag7Sb", "space_group": "Fm-3m", "property": "orbital make-up of the electronic states", "method": {"name": "r²SCAN, with Löwdin's projections of the states", "program": "our DFT code", "known_error": "In our tests on 61 crystals, our DFT code and VASP agreed within 0.05 eV on a centre and 1 point on a share nine times in ten, but another choice of orbitals often changes a share by 10 to 60% of itself, and typically moves a centre by 0.1 eV, or by 0.3 for an early metal's d and 0.7 for a metal's p."}, "notes": ["Our DFT code projects the states on free atoms' orbitals, made orthogonal by Löwdin's method, and our own script averages over energy, so counts and shares are approximate.", "A shell's centre is the mean energy of the middle 80% of its filled states, over all its element's atoms, and its marks are the means around their 10% and 90% points. Its count includes its share of the bonds, so a formally empty shell has one too.", "Energies are from the Fermi level, and states are counted down to −12 eV, or −17 for Sb 5s and Sb 5p. A shell may have gaps between its marks, so its centre is a mean and needn't be a level. Weight in a distant band can pull a mark far out, and the centre too.", "Densities of states are of both spins, and are converged to about 5%, except beside narrow peaks and in dips. Those at the Fermi level are averaged over about 0.1 eV, so beside a steep edge they take in its tail.", "These states are calculated without spin–orbit coupling, which would split Sb 5p."], "caution": "Some of these results are doubtful; see the notes after them.", "structure": {"cell": {"a": 8.369}, "sites": [["Ag", "4a", 0, 0, 0], ["Ag", "24d", 0, 0.25, 0.25], ["Sb", "4b", 0.5, 0.5, 0.5]], "relaxed_in": "r²SCAN", "starting_structure": "a calculated one from the Alexandria database"}, "values": {"filled_shells": {"Ag 4d": {"electrons_per_atom": 9.9, "centre_eV": -4.94, "lower_mark_eV": -6.2, "upper_mark_eV": -3.7}, "Sb 5s": {"electrons_per_atom": 1.8, "centre_eV": -9.65, "lower_mark_eV": -11.1, "upper_mark_eV": -2.3}, "Sb 5p": {"electrons_per_atom": 3.8, "centre_eV": -3.98, "lower_mark_eV": -6.8, "upper_mark_eV": -0.8}}, "states_at_the_fermi_level_per_eV_per_atom": 0.22, "mean_states_per_eV_per_atom_in_ranges_from_the_fermi_level": {"−1.5 to 0 eV": 0.28, "−0.3 to 0 eV": 0.25, "0 to 0.3 eV": 0.23, "0 to 1.5 eV": 0.28}, "shares_at_the_fermi_level_percent": {"Sb 5p": 23, "Ag 4d": 13, "Sb 5s": 6, "the rest": 58}, "states_at_the_fermi_level_per_eV_per_atom_of_its_element": {"Ag 4d": 0.033, "Sb 5s": 0.097, "Sb 5p": 0.4}}, "ground_state": {"method": "r²SCAN", "program": "our DFT code", "energy_above_hull_meV_per_atom": 51, "magnetic_order": "none"}, "notes_on_the_results": {"notes": ["Within 1.5 eV of the Fermi level the density of states, per eV and atom and averaged over about 0.1 eV, is highest (0.36) at −1.25 eV. Within 1.5 eV of the Fermi level it is lowest (0.22) at the Fermi level.", "The rest of the states lies in shells that aren't named, such as most elements' outer s, or in no orbital, as between the atoms. At the Fermi level it is so large that the named shells are a poor description. Most metals' empty p shells aren't projected on, so their neighbours' counts and shares take in part of that weight."]}, "run_times": {"this_property": ["Our DFT code, r²SCAN single point with density of states (8 atoms, 8×8×8 k-mesh, 14×14×14 k-mesh for the density of states): 21 s on 4 vCPUs (AMD EPYC)."]}}